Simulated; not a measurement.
{"series": "Fluorite oxides with 4 Al on cation sites and 2 W on cation sites, in a cell of 32 formula units, stress-free", "what_changes": "the host", "about": "These values are gathered from the members' own records, and the series may have further members that aren't given here. A pair of members is compared in the methods that have both. The methods disagree on it if two put it in opposite orders, each by more than any stated margin, and it's otherwise too close to tell if one is within that margin. Signs are counted likewise. A percentage is null where the mean size is within the margin. Agreement between methods doesn't show that they're right.", "quantities": [{"quantity": "the monoclinic (P2₁/c) phase's energy over the polar phase's, in meV per formula unit", "methods_and_checks": ["DFT, from structures that the learned potential PET-MAD proposed. Each semilocal functional has its own relaxations, and any other method is a single point on those of r²SCAN+rVV10. The nearest checks against measurements follow, for r²SCAN+rVV10. The tetragonal phase's energy over the monoclinic's at 0 K, against the heats of that change in hot HfO2 and ZrO2: 28% too high on 2 values (mark 30%); the change is 98% off. This missed our marks. Whether the dopants with which one lab found a high remanent polarisation (Y, La, Sr, Ba, Nd, Sm and Er) favour polar over monoclinic HfO2, at 6.25%, more than those with a low one (Al, Ga, In, Mg, Co and Ni): 42 of 42 pairs go the right way. This met our marks. The order within either group wasn't tested. Which way HfO2's phases move with more Y, Sr, Ba, Mg or Ce, against experiment: 5 of 6 go the right way. This met our marks. The wrong one is Mg's."], "members": [{"member": "Hf0.5Zr0.5O2", "note": "The polar phase isn't kept in r²SCAN.", "PBEsol": -68.3, "HSE06": -79.0}, {"member": "HfO2", "note": "The polar phase isn't kept in r²SCAN.", "r²SCAN+rVV10": -62.7, "PBEsol": -75.5, "LDA": -66.7, "HSE06": -84.7}, {"member": "ZrO2", "note": "No value, as the polar phase relaxed to a structure nearer to the tetragonal phase."}]}, {"quantity": "the tetragonal (P4₂/nmc) phase's energy over the polar phase's, in meV per formula unit", "methods_and_checks": ["DFT, from structures that the learned potential PET-MAD proposed. Each semilocal functional has its own relaxations, and any other method is a single point on those of r²SCAN+rVV10. The nearest checks against measurements follow, for r²SCAN+rVV10. The tetragonal phase's energy over the monoclinic's at 0 K, against the heats of that change in hot HfO2 and ZrO2: 28% too high on 2 values (mark 30%); the change is 98% off. This missed our marks. Whether the dopants with which one lab found a high remanent polarisation (Y, La, Sr, Ba, Nd, Sm and Er) favour polar over monoclinic HfO2, at 6.25%, more than those with a low one (Al, Ga, In, Mg, Co and Ni): 42 of 42 pairs go the right way. This met our marks. The order within either group wasn't tested. Which way HfO2's phases move with more Y, Sr, Ba, Mg or Ce, against experiment: 5 of 6 go the right way. This met our marks. The wrong one is Mg's."], "members": [{"member": "Hf0.5Zr0.5O2", "note": "The polar phase isn't kept in r²SCAN. Its own record lists a doubt. The cell that is listed as tetragonal is so only on average. It has distorted with the cell's own period, and only 50% of the Hf and Zr that could have eight bonds keep them. An undistorted tetragonal phase would lie higher.", "PBEsol": -45.2, "HSE06": -51.7}, {"member": "HfO2", "note": "The polar phase isn't kept in r²SCAN. Its own record lists a doubt. The cell that is listed as tetragonal is so only on average. It has distorted with the cell's own period, and only 50% of the Hf and Zr that could have eight bonds keep them. An undistorted tetragonal phase would lie higher.", "r²SCAN+rVV10": -39.2, "PBEsol": -35.9, "LDA": -36.8, "HSE06": -43.7}, {"member": "ZrO2", "note": "No value, as the polar phase relaxed to a structure nearer to the tetragonal phase."}]}, {"quantity": "the polar phase's gap, in eV", "methods_and_checks": ["DFT, from structures that the learned potential PET-MAD proposed. Each semilocal functional has its own relaxations, and any other method is a single point on those of r²SCAN+rVV10. The gap counts a defect's level. The nearest checks against measurements follow. The HSE06 gap, against a film of Hf0.5Zr0.5O2: 6% too high on 1 value (mark 10%). This met our marks."], "members": [{"member": "Hf0.5Zr0.5O2", "note": "The polar phase isn't kept in r²SCAN.", "r²SCAN+rVV10": 2.76, "PBEsol": 2.4, "LDA": 2.22, "HSE06": 3.8}, {"member": "HfO2", "note": "The polar phase isn't kept in r²SCAN.", "r²SCAN+rVV10": 2.7, "PBEsol": 2.36, "LDA": 2.18, "HSE06": 3.75}, {"member": "ZrO2", "note": "No value, as the polar phase relaxed to a structure nearer to the tetragonal phase."}], "agreement": {"margin": 0.03, "all methods": {"on_each_member's_sign": {"agree": 2, "disagree": 0}, "on_each_pair's_order": {"agree": 1, "disagree": 0}}, "PBEsol against r²SCAN+rVV10": {"on_each_member's_sign": {"agree": 2, "disagree": 0}, "on_each_pair's_order": {"agree": 1, "disagree": 0}, "mean_difference": -0.35, "mean_absolute_difference_as_percent_of_the_mean_size": 12.8, "mean_absolute_difference_in_changes_between_members_as_percent_of_their_mean_size": 33.3}, "LDA against r²SCAN+rVV10": {"on_each_member's_sign": {"agree": 2, "disagree": 0}, "on_each_pair's_order": {"agree": 1, "disagree": 0}, "mean_difference": -0.53, "mean_absolute_difference_as_percent_of_the_mean_size": 19.4, "mean_absolute_difference_in_changes_between_members_as_percent_of_their_mean_size": 33.3}, "HSE06 against r²SCAN+rVV10": {"on_each_member's_sign": {"agree": 2, "disagree": 0}, "on_each_pair's_order": {"agree": 1, "disagree": 0}, "mean_difference": 1.04, "mean_absolute_difference_as_percent_of_the_mean_size": 38.3, "mean_absolute_difference_in_changes_between_members_as_percent_of_their_mean_size": 16.7}}}, {"quantity": "the barrier to uniform reversal across the cation planes, in meV per formula unit", "methods_and_checks": ["DFT, from structures that the learned potential PET-MAD proposed. Each semilocal functional has its own relaxations, and any other method is a single point on those of r²SCAN+rVV10. A barrier is its top over the starting state, so it leaves out the larger climb from any lower structure on the way. Barriers have no measured values. The nearest checks against measurements follow, for r²SCAN+rVV10. The steepest slope of a uniform reversal's energy against its polarisation, on the route where it's least, against the coercive fields along c of (111) HfO2 films with Ce, Y or Zr: 7.7 times as large on 5 values (mark 50%). This missed our marks. Films switch by nuclei and moving walls."], "members": [{"member": "Hf0.5Zr0.5O2", "note": "The polar phase isn't kept in r²SCAN.", "r²SCAN+rVV10": 159.3, "PBEsol": 153.9, "LDA": 141.1, "HSE06": 193.7}, {"member": "HfO2", "note": "The polar phase isn't kept in r²SCAN.", "r²SCAN+rVV10": 171.3, "PBEsol": 166.0, "LDA": 151.8, "HSE06": 204.8}, {"member": "ZrO2", "note": "No value, as the polar phase relaxed to a structure nearer to the tetragonal phase."}], "agreement": {"margin": 2.0, "all methods": {"on_each_member's_sign": {"agree": 2, "disagree": 0}, "on_each_pair's_order": {"agree": 1, "disagree": 0}}, "PBEsol against r²SCAN+rVV10": {"on_each_member's_sign": {"agree": 2, "disagree": 0}, "on_each_pair's_order": {"agree": 1, "disagree": 0}, "mean_difference": -5.35, "mean_absolute_difference_as_percent_of_the_mean_size": 3.2, "mean_absolute_difference_in_changes_between_members_as_percent_of_their_mean_size": 0.8}, "LDA against r²SCAN+rVV10": {"on_each_member's_sign": {"agree": 2, "disagree": 0}, "on_each_pair's_order": {"agree": 1, "disagree": 0}, "mean_difference": -18.9, "mean_absolute_difference_as_percent_of_the_mean_size": 11.4, "mean_absolute_difference_in_changes_between_members_as_percent_of_their_mean_size": 10.8}, "HSE06 against r²SCAN+rVV10": {"on_each_member's_sign": {"agree": 2, "disagree": 0}, "on_each_pair's_order": {"agree": 1, "disagree": 0}, "mean_difference": 33.9, "mean_absolute_difference_as_percent_of_the_mean_size": 20.5, "mean_absolute_difference_in_changes_between_members_as_percent_of_their_mean_size": 7.5}}}, {"quantity": "the polarisation that reverses across the cation planes, in μC/cm²", "methods_and_checks": ["DFT, from structures that the learned potential PET-MAD proposed. Each semilocal functional has its own relaxations, and any other method is a single point on those of r²SCAN+rVV10. The nearest checks against measurements follow, for r²SCAN+rVV10. The polarisation by the tetragonal route, against spontaneous ones inferred from Y-doped HfO2 films: 12% off on 3 values (mark 20%). This met our marks. That polarisation, against √3 times the remanent one of (111) HfO2 films with Ce, Y or Zr: 2.1 times as large on 5 values (mark 20%); the changes are 46% off; 2 of 2 go the right way. This missed our marks. A remanent value counts only the part of a film that is polar and switches."], "members": [{"member": "Hf0.5Zr0.5O2", "note": "The polar phase isn't kept in r²SCAN.", "r²SCAN+rVV10": 82.4, "PBEsol": 81.0, "LDA": 77.3}, {"member": "HfO2", "note": "The polar phase isn't kept in r²SCAN.", "r²SCAN+rVV10": 81.6, "PBEsol": 80.6, "LDA": 77.0}, {"member": "ZrO2", "note": "No value, as the polar phase relaxed to a structure nearer to the tetragonal phase."}], "agreement": {"margin": 0.3, "all methods": {"on_each_member's_sign": {"agree": 2, "disagree": 0}, "on_each_pair's_order": {"agree": 0, "disagree": 0, "too_close_to_tell": 1}}, "PBEsol against r²SCAN+rVV10": {"on_each_member's_sign": {"agree": 2, "disagree": 0}, "on_each_pair's_order": {"agree": 1, "disagree": 0}, "mean_difference": -1.2, "mean_absolute_difference_as_percent_of_the_mean_size": 1.5, "mean_absolute_difference_in_changes_between_members_as_percent_of_their_mean_size": 50.0}, "LDA against r²SCAN+rVV10": {"on_each_member's_sign": {"agree": 2, "disagree": 0}, "on_each_pair's_order": {"agree": 0, "disagree": 0, "too_close_to_tell": 1}, "mean_difference": -4.85, "mean_absolute_difference_as_percent_of_the_mean_size": 5.9, "mean_absolute_difference_in_changes_between_members_as_percent_of_their_mean_size": 62.5}}}]}